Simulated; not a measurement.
{"title": "K dissolved in ScAl", "series": ["Guests in ScAl, on the Al site", "Guests in ScAl, on the Sc site", "K in intermetallic compounds, on a host atom's site"], "method": "Plane-wave PAW DFT in our DFT code, in a neutral periodic cell of the ideal crystal, of fixed size, at 0 K, with no zero-point energy or spin–orbit coupling. The learned potential PET-OMat-S 1.0 proposed starting structures, and gives none of the values. r²SCAN relaxed them with quicker settings: a 2×2×2 k-mesh, a smearing of 0.2 eV, coarser grids, larger cores for a host's late metals, and plane waves that fade out around 390 eV. r²SCAN's energies are single points at those structures, on a 5×5×5 mesh (interpolated from a coarser one) with that cutoff at 390 eV and a search for lower electronic and magnetic states, and are extrapolated from a smearing of 0.1 eV to none. PBEsol, RPBE and optB86b-vdW gave single points on the coarse mesh, with spin only where r²SCAN has moments and with those structures stretched to each one's own lattice, and take r²SCAN's correction for the mesh.", "definitions": "A solution energy is that of putting one guest atom in the crystal, and is positive where that costs energy. The guest comes from body-centred cubic K. A removed host atom goes to a reservoir at either of two limits. Each is where the host meets that pure element (hexagonal close-packed Sc; face-centred cubic Al) or, if that comes first, where the other element's vacancies cost nothing. Each method has its own limits, which are named as in r²SCAN. These are outer bounds, which ignore antisites, the host's other compounds and any that the guest would form. A relaxation volume is by how much the defect would swell a free crystal, from the cell's pressure. The strain energy is roughly what that swelling would take off the solution energy, and hasn't been taken off. A route's highest saddle includes the making of any vacancy, and so is its activation energy in equilibrium, along its easiest direction. Routes and sites that aren't listed aren't compared, and may be lower.", "known_errors": "These solution energies haven't been checked against measurements. In compounds, activation energies were on average 51% off the measured ones, and 9 of 10 were too high. That misses our mark for the values. In tests, a final mesh 1.6 times as dense moved 9 solution energies by 0.03 eV on average (0.9% of their size, and 0.06 eV at most). Cells of twice the size moved 15 solution energies by 0.05 eV on average (1.4% of their size, and 0.19 eV at most). VASP in our DFT code's place moved 9 solution energies by 0.01 eV on average (0.3% of their size, and 0.03 eV at most).", "doubts": ["Some of these results are doubtful; see the notes after them."], "host": {"name": "ScAl", "structure": "CsCl type", "space_group": "Pm-3m (221)", "r²SCAN lattice constants, Å": [3.371, 3.371, 3.371], "r²SCAN bulk modulus, GPa": 81, "supercell": "108 sites, at least 14.3 Å from their images", "formation energy, eV per atom": {"r²SCAN": -0.49, "PBEsol": -0.47, "RPBE": -0.43, "optB86b-vdW": -0.48}, "r²SCAN mean Bader charges, e": {"Sc": 1.28, "Al": -1.28}, "r²SCAN chemical potentials, in eV from the pure elements'": {"Sc-rich": {"Sc": 0.0, "Al": -0.98}, "Al-rich": {"Sc": -0.98, "Al": 0.0}}}, "sites": {"on the Sc site": {"solution energy, eV": {"against pure Sc": {"r²SCAN": 3.07, "PBEsol": 3.01, "RPBE": 3.06, "optB86b-vdW": 2.82}, "Sc-rich": {"r²SCAN": 3.07, "PBEsol": 3.01, "RPBE": 3.06, "optB86b-vdW": 2.82}, "Al-rich": {"r²SCAN": 2.08, "PBEsol": 2.08, "RPBE": 2.19, "optB86b-vdW": 1.87}}, "agreement": "r²SCAN, PBEsol, RPBE and optB86b-vdW put its value against pure Sc from 2.82 to 3.07 eV, a spread of 8% of r²SCAN's value.", "in r²SCAN": {"guest's nearest atoms' distances, Å": {"Al": [3.08, 3.08, 3.08, 3.08, 3.08, 3.08, 3.08, 3.08], "Sc": [3.32, 3.32, 3.33, 3.33, 3.33, 3.33]}, "guest's Bader charge, e": 0.52, "guest's Bader volume, Å³": 15.8, "guest's moment, μB": 0.0, "relaxation volume, Å³": 15.0, "those distances in the perfect crystal, Å": {"Al": [2.92, 2.92, 2.92, 2.92, 2.92, 2.92, 2.92, 2.92], "Sc": [3.37, 3.37, 3.37, 3.37, 3.37, 3.37]}, "guest's distance from the site, Å": 0.0, "largest move of a host atom, Å": 0.16, "strain energy of the fixed cell, eV": 0.03, "atoms around the guest (x y z from it, Å)": "Al 1.78 1.78 -1.77; Al 1.78 1.78 1.77; Al 1.78 -1.78 -1.77; Al -1.78 1.78 -1.77; Al 1.78 -1.78 1.77; Al -1.78 -1.78 -1.77; Al -1.78 1.78 1.77; Al -1.78 -1.78 1.77; Sc 0.00 0.00 3.32; Sc 0.00 0.00 -3.32; Sc 0.00 -3.33 0.00; Sc 0.00 3.33 0.00; Sc -3.33 0.00 0.00; Sc 3.33 0.00 0.00"}}, "on the Al site": {"solution energy, eV": {"against pure Al": {"r²SCAN": 4.49, "PBEsol": 4.36, "RPBE": 4.36, "optB86b-vdW": 4.18}, "Sc-rich": {"r²SCAN": 3.51, "PBEsol": 3.43, "RPBE": 3.5, "optB86b-vdW": 3.23}, "Al-rich": {"r²SCAN": 4.49, "PBEsol": 4.36, "RPBE": 4.36, "optB86b-vdW": 4.18}}, "agreement": "r²SCAN, PBEsol, RPBE and optB86b-vdW put its value against pure Al from 4.18 to 4.49 eV, a spread of 7% of r²SCAN's value.", "in r²SCAN": {"guest's nearest atoms' distances, Å": {"Sc": [3.0, 3.0, 3.0, 3.0, 3.0, 3.0, 3.0, 3.0], "Al": [3.35, 3.35, 3.35, 3.35, 3.35, 3.35]}, "guest's Bader charge, e": 0.44, "guest's Bader volume, Å³": 15.5, "guest's moment, μB": 0.0, "relaxation volume, Å³": 22.8, "those distances in the perfect crystal, Å": {"Sc": [2.92, 2.92, 2.92, 2.92, 2.92, 2.92, 2.92, 2.92], "Al": [3.37, 3.37, 3.37, 3.37, 3.37, 3.37]}, "guest's distance from the site, Å": 0.0, "largest move of a host atom, Å": 0.08, "strain energy of the fixed cell, eV": 0.06, "atoms around the guest (x y z from it, Å)": "Sc -1.73 1.73 1.73; Sc 1.73 1.73 -1.73; Sc 1.73 -1.73 -1.73; Sc -1.73 -1.73 -1.73; Sc 1.73 -1.73 1.73; Sc -1.73 1.73 -1.73; Sc -1.73 -1.73 1.73; Sc 1.73 1.73 1.73; Al 0.00 0.00 -3.35; Al 0.00 0.00 3.35; Al 0.00 -3.35 0.00; Al -3.35 0.00 0.00; Al 3.35 0.00 0.00; Al 0.00 3.35 0.00"}}}, "compared": {"Sc-rich": {"lowest of these sites": {"r²SCAN": "Sc site", "PBEsol": "Sc site", "RPBE": "Sc site", "optB86b-vdW": "Sc site"}, "each route's highest saddle over the guest on its lowest site, eV": {"by Sc vacancies": {"r²SCAN": 2.98, "PBEsol": 3.04, "RPBE": 2.53, "optB86b-vdW": 2.8}, "by Al vacancies": {"r²SCAN": 3.2, "PBEsol": 3.19, "RPBE": 2.89, "optB86b-vdW": 3.02}}, "lowest of these routes": {"r²SCAN": "by Sc vacancies", "PBEsol": "by Sc vacancies", "RPBE": "by Sc vacancies", "optB86b-vdW": "by Sc vacancies"}}, "Al-rich": {"lowest of these sites": {"r²SCAN": "Sc site", "PBEsol": "Sc site", "RPBE": "Sc site", "optB86b-vdW": "Sc site"}, "each route's highest saddle over the guest on its lowest site, or in a pair with a vacancy where that lies lower, eV": {"by Sc vacancies": {"r²SCAN": 2.0, "PBEsol": 2.11, "RPBE": 1.69, "optB86b-vdW": 1.85}, "by Al vacancies": {"r²SCAN": 6.16, "PBEsol": 5.99, "RPBE": 5.5, "optB86b-vdW": 5.87}}, "such a pair's depth under the lowest site, with its vacancy paid for and with no clusters, eV": {"on Sc sites": {"r²SCAN": -0.04, "PBEsol": -0.18, "RPBE": 0.02, "optB86b-vdW": -0.03}}, "lowest of these routes": {"r²SCAN": "by Sc vacancies", "PBEsol": "by Sc vacancies", "RPBE": "by Sc vacancies", "optB86b-vdW": "by Sc vacancies"}}}, "notes_on_the_results": {"doubts": ["In r²SCAN the guest and a vacancy on the Sc sites still attract by 0.22 eV when 5.84 Å apart. If that comes from the cell's size, that site's solution, binding and activation energies are off by up to as much.", "The route by Sc vacancies has doubts, which its own record lists.", "The route by Al vacancies has doubts, which its own record lists."]}, "run_times": ["r²SCAN relaxation of the perfect supercell, in our DFT code (108 atoms): 83 s on 16 vCPUs (AMD EPYC).", "r²SCAN single points at the full cutoff, on the fine mesh with a search for lower electronic states, and on the coarse mesh, in our DFT code, 3 runs (108 atoms): 26 to 27 s each on one H100.", "single points in PBEsol, RPBE, optB86b-vdW, in our DFT code, 3 runs (108 atoms): 11 to 13 s each on one H100.", "relaxations of a reference crystal or molecule in each functional, in our DFT code, 8 runs (1 to 2 atoms): 5 to 22 s each on 8 vCPUs (AMD EPYC, Intel Xeon).", "a search for single sites' forms with the learned potential PET-OMat-S 1.0, which only proposes structures, 2 runs (108 atoms): 37 to 38 s each on 4 vCPUs (AMD EPYC).", "r²SCAN relaxations of one site, in our DFT code, 2 runs (108 atoms): 67 to 72 s each on 8 vCPUs (AMD EPYC 9755)."]}